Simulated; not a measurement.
{"formula": "Ni3Fe(PO4)4", "space_group": "Pm", "property": "magnetic ground state among collinear orders", "method": {"name": "r²SCAN+U (U = 2.4 eV on Ni and 2.5 eV on Fe)", "program": "dft", "known_error": "On oxides and halides with a U in our tests, it told rightly whether a magnet has a net moment or is an antiferromagnet in 158 of 184, missed measured ordered moments by 0.3 μB on average, and gave an order to 10 of 11 that really have none. Its competing phases and elements may have used any of our builds. Put on one zero, their energies agreed within 0.13 meV per atom in nine of ten, but about one magnetic run in fifty ended in another state."}, "notes": ["The moments are spins alone, and a site's is that within a sphere whose radius is about 0.4 of its atom's shortest bond.", "A label such as Ni1 counts that element's sites, in the structure's order.", "The polarisation is averaged over about 0.1 eV."], "caution": "Some of these results are doubtful; see the notes after them.", "values": {"magnetic_order": "ferromagnetic", "kind_of_order_is_decided_in_this_method": true, "net_moment_μB_per_formula_unit": 8.0, "magnetisation_T": 0.36, "site_moments_μB": {"Ni1": 1.3, "Ni2": 1.39, "Ni3": 1.29, "Fe": 3.94, "O1": -0.09, "O2": -0.11, "O3": -0.11, "O4": -0.1, "O6": -0.06, "O7": 0.07, "O8": -0.09, "O10": -0.04, "O11": 0.08, "O12": -0.04}, "spin_polarisation_at_fermi_level_percent": 99, "whole_band_gap_of_the_insulating_spin_eV": 2.56, "list_of_orders": [{"order": "parallel spins", "energy_meV_per_magnetic_atom": 0}, {"order": "spins opposed in all of the Fe–Ni2 pairs at 3.70 Å, none of the Ni1–Ni3 pairs at 3.72 Å, none of the Ni1–Ni2 pairs at 5.10 Å and all at 5.13 Å", "energy_meV_per_magnetic_atom": 6.8}, {"order": "spins opposed in none of the Fe–Ni2 pairs at 3.70 Å, half of the Ni1–Ni3 pairs at 3.72 Å, all of the Ni1–Ni2 pairs at 5.10 Å and none at 5.13 Å", "energy_meV_per_magnetic_atom": 12.7}]}, "structure": {"cell": {"a": 4.713, "b": 5.69, "c": 9.635, "beta": 90.23}, "sites": [["Ni", "1a", 0, 0, 0], ["Ni", "1a", 0.3647, 0, 0.5021], ["Ni", "1b", 0.5002, 0.5, 0.9514], ["Fe", "1b", 0.8721, 0.5, 0.4532], ["P", "1a", 0.5431, 0, 0.8188], ["P", "1a", 0.8235, 0, 0.3171], ["P", "1b", 0.0476, 0.5, 0.1311], ["P", "1b", 0.32, 0.5, 0.6406], ["O", "1a", 0.1439, 0, 0.3383], ["O", "1a", 0.2224, 0, 0.8379], ["O", "1a", 0.5988, 0, 0.6632], ["O", "1a", 0.767, 0, 0.1613], ["O", "1b", 0.1021, 0.5, 0.2866], ["O", "1b", 0.2564, 0.5, 0.7949], ["O", "1b", 0.635, 0.5, 0.6147], ["O", "1b", 0.7267, 0.5, 0.1121], ["O", "2c", 0.165, 0.2921, 0.5647], ["O", "2c", 0.2012, 0.2897, 0.0592], ["O", "2c", 0.6735, 0.2102, 0.3903], ["O", "2c", 0.6983, 0.2095, 0.8915]], "relaxed_in": "r²SCAN+U (U = 2.4 eV on Ni and 2.5 eV on Fe)", "starting_structure": "a calculated one from the Alexandria database"}, "ground_state": {"method": "r²SCAN+U", "program": "dft", "energy_above_hull_meV_per_atom": 117}, "notes_on_the_results": {"notes": ["By their coarse meshes of k-points, the list's energies can be several meV off.", "This is the lowest state found from 37 collinear starts. The list's distances and energies, per Ni or Fe atom, are from rougher runs with fewer k-points, on the structure relaxed from parallel spins. With the two compared states relaxed and with the full k-points, the best other state lies 4.7 meV per Ni or Fe atom higher. The list leaves out further states, from +15.0 up.", "The electrons with a U may settle in several states, and this is the lowest that a search found in this cell.", "The ground state's Fermi level lies about 0.7 eV below a gap of about 1.7 eV, with 3 holes between them for every 24 atoms. It is a half-metal, with its gap in the minority spin.", "The crystal comes out as a metal with its U, which suits insulators: a U favours moments, and an order of charges or orbitals that would open a gap can be missed."]}}